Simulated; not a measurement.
{"formula": "LaTl2Sn", "space_group": "P4/mmm", "property": "optical response and colour of a metal", "method": {"name": "r²SCAN", "program": "dft", "known_error": "In our tests on 21 metals, its reflectance near 633 nm missed the measured one by 4 percentage points in the median, but by 19 to 28 in copper, TiN and AuAl₂, and in an earlier test by 38 in VN."}, "notes": ["The spectrum is that of independent particles, without local fields or spin–orbit coupling. The free electrons' damping isn't calculated, but taken as 0.1 eV. The transitions between bands are smeared by 0.1 eV, and their lifetimes, which would smooth peaks and dips, are left out.", "A reflectance is a flat surface's at normal incidence, and the colour is that of its mirror reflection in daylight. They and ε are means over polarisations. The film is free-standing and has that mean ε, and the sunlight is AM1.5G. The sphere is far smaller than the wavelength, and a value for a range is a mean over photon energy.", "r²SCAN misplaces the f levels of La, so the transitions from or to them are unreliable.", "The lowest plasmon is taken as the first energy at which ε₁ rises through zero with an ε₂ under 2, or under 5 if that zero is sharp. The strongest peak of energy loss can lie far higher. Over 8 eV ε₁ often grazes zero, so the plasmon can be many eV wide, and another zero could have counted. Its energy hasn't been tested against measurement."], "values": {"unscreened_plasma_energy_of_free_electrons_eV": 6.15, "least_unscreened_plasma_energy_over_polarisations_eV": 5.99, "polarisation_of_plasmon_and_onset": "none, as they are those of the mean ε", "lowest_plasmon_eV": 11.35, "interband_onset_eV": null, "reflectance_percent": {"450 nm": 60, "550 nm": 69, "633 nm": 72, "650 nm": 72}, "permittivity_at_633_nm": {"ε1": -16, "ε2": 18}, "interband_ε2": {"0.5 eV": 76, "0.75 eV": 65, "1 eV": 39, "1.25 eV": 32, "1.5 eV": 28, "2 eV": 17, "3 eV": 9.8, "5 eV": 5.9}, "plasmonic_quality_−ε1/ε2_at_633_nm": 0.87, "colour_CIELAB": {"L*": 86, "a*": 0, "b*": 7, "C*": 7}, "sunlight_absorbed_by_an_opaque_piece_percent": 28, "daylight_through_a_10_nm_film_percent": 25, "width_of_hyperbolic_range_eV": 0.0, "absorption_of_a_small_sphere_in_water_um2_per_um3": {"400 to 700 nm": 17, "700 to 1350 nm": 3.4}, "mean_interband_ε2_from_800_to_2500_nm": 46}, "structure": {"cell": {"a": 4.789, "c": 4.976}, "sites": [["La", "1a", 0, 0, 0], ["Tl", "2e", 0, 0.5, 0.5], ["Sn", "1c", 0.5, 0.5, 0]], "relaxed_in": "r²SCAN", "starting_structure": "a calculated one from the Alexandria database"}, "ground_state": {"method": "r²SCAN", "program": "dft", "energy_above_hull_meV_per_atom": 2, "magnetic_order": "none"}, "notes_on_the_results": {"notes": ["The free electrons' plasma energy is 6.15 eV (6.0 across c and 6.5 along c). With the transitions between bands, the lowest plasmon lies at 11.35 eV, where the mean ε₁ rises through zero and ε₂, with the free electrons' part, is 0.46.", "The mean ε₂ of the transitions between bands is already over 1 at 0.3 eV, the lowest energy that is looked at, so no onset is given. A clear window, in which it stays under 1 just above the plasmon, is looked for only where the plasmon lies under 5 eV.", "The absorption of a small sphere of it in water has no strong, clear peak between 0.5 and 5 eV, but rises to 90 μm² per μm³ by 5 eV. The sphere's plasmon needs ε₁ near −3.5 and a small ε₂."]}, "run_times": {"this_property": ["r²SCAN single point with independent-particle optics (4 atoms, 500 k-points, 70 bands, k·p interpolation between the k-points): 78 s on 4 vCPUs (Intel Xeon)."]}}